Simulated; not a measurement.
{"formula": "ZrNiGe2", "space_group": "P4/nmm", "property": "plasma frequency and Fermi velocity", "method": {"name": "r²SCAN", "program": "The DFT code and BoltzTraP2 26.3.1", "known_error": "In our tests on 28 metals, its plasma frequencies missed the measured ones by 13% in the median and were mostly too high, most of all in the magnets Fe and FeSn, at 1.7 and 2.6 times the measured."}, "notes": ["BoltzTraP2 interpolated the bands from 936 irreducible k-points. The sums over the Fermi surface are at 300 K, without spin–orbit coupling. The plasma frequency is Drude's, unscreened. All electrons are taken to have one mean free path λ, which isn't calculated. Correlations that make electrons heavier are left out.", "These are the figures of the magnetic order that is given, and can change much with that order.", "The remaining notes are on the crystal's structure and ground state.", "r²SCAN can give a metal moments that are too large, or that the real one lacks, and can choose the wrong order."], "caution": "The crystal's structure or ground state is in some doubt; see the notes after the results.", "structure": {"origin_choice": 2, "cell": {"a": 3.774, "c": 9.081}, "sites": [["Zr", "2c", 0.25, 0.25, 0.2587], ["Ni", "2a", 0.75, 0.25, 0], ["Ge", "2b", 0.75, 0.25, 0.5], ["Ge", "2c", 0.25, 0.25, 0.8405]], "relaxed_in": "r²SCAN", "starting_structure": "a calculated one from the Alexandria database"}, "values": {"plasma_frequency_eV": 3.86, "rms_fermi_velocity_1e5_m_per_s": 4.11, "resistivity_times_mean_free_path_1e-16_ohm_m2": 15.0, "lowest_plasma_frequency_eV": 3.49, "highest_plasma_frequency_eV": 4.04, "resistivity_times_mean_free_path_along_best_axis_1e-16_ohm_m2": 13.6, "resistivity_times_mean_free_path_along_worst_axis_1e-16_ohm_m2": 18.9, "spin_polarisation_of_current_percent": 17}, "ground_state": {"method": "r²SCAN", "program": "dft", "energy_above_hull_meV_per_atom": 49, "magnetic_order": "ferromagnetic", "kind_of_order_is_decided_in_this_method": false}, "notes_on_the_results": {"notes": ["The plasma frequency is 4.04 eV in the ab plane and 3.49 along c, with a root mean square of 3.86.", "The resistivity times λ is 13.6 × 10⁻¹⁶ Ω m² in the ab plane and 18.9 along c, with a harmonic mean of 15.0.", "The mean plasma frequency is 2.96 eV for the majority spin and 2.49 eV for the minority spin, which add in squares. In these sums the two spins have 0.33 and 0.22 states per eV and atom, with root-mean-square velocities of 4.07 and 4.17 × 10⁵ m/s. With one relaxation time, the current's spin polarisation is 17%, in favour of the majority spin.", "The remaining notes are on the crystal's structure and ground state.", "The magnetic order is undecided, since the lowest states are too close to rank with confidence."]}, "run_times": {"this_property": ["r²SCAN single point with band energies, 8 runs (8 atoms, 648 k-points, spin-polarised): from 11 s (bands at 72 k-points) to 41 s (bands at 468 k-points) on 16 vCPUs, summing to 2.8 min.", "BoltzTraP2, band interpolation and Boltzmann transport, 4 runs (8 atoms, 10 bands): from 9 s (72 irreducible k-points) to 21 s (936 irreducible k-points) on 4 vCPUs (AMD EPYC), summing to 53 s.", "Together these used 48 vCPU-minutes."]}}